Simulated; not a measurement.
{"formula": "In(NO3)3", "space_group": "Cc", "property": "point defect", "of": {"defect": "Mg on In's site"}, "method": {"name": "r²SCAN supercell at one k-point, searched from several starting structures in PBEsol, relaxed in VASP, given its energies by single points in our DFT code, corrected for its size, and set against HSE06's band edges", "program": "VASP 6.6.1 for the supercells' structures, with our DFT code for their energies, our DFT code for the band edges and the permittivity, and pydefect 0.10.1 for the correction", "known_error": "Twenty-four acceptors' levels were 0.26 eV from measured ones on average, and mostly too deep; formation energies were 0.5 eV off for Schottky and Frenkel pairs, nearly all in halides, and a like calculation of neutral oxygen vacancies was 0.8 eV off. All those tests but the oxygen vacancies' had VASP's energies for the supercells, and not our DFT code's. The cells weren't relaxed again in our DFT code, which would usually change the energies only slightly."}, "notes": ["Charges from +1 to −1 were calculated, in a supercell of 104 atoms whose images lie 11.7 Å apart. There, at one mean-value k-point, away from Γ, VASP relaxed eight defect structures with PBEsol, and then, with r²SCAN, the best at each charge that the defect held. A relaxation stops, often at its first step in the second functional, once it is predicted to gain under 4 meV more in the first or 8 meV in the second, and that gain is counted. One that runs out of steps may have up to 50 meV left. The size correction (after Kumagai and Oba) uses a static permittivity of 4.3 to 5.6 by axis.", "The remaining notes are on the crystal's structure and ground state.", "The gap in r²SCAN is typically 20 to 30% too narrow, by our tests."], "caution": "Some of these results are doubtful; see the notes after them.", "structure": {"cell": {"a": 13.713, "b": 7.641, "c": 8.842, "beta": 122.23}, "sites": [["In", "4a", 0, 0.2292, 0], ["N", "4a", 0.0294, 0.4918, 0.7616], ["N", "4a", 0.2309, 0.162, 0.1845], ["N", "4a", 0.4321, 0.4388, 0.6996], ["O", "4a", 0.0424, 0.3321, 0.8116], ["O", "4a", 0.0559, 0.3864, 0.3635], ["O", "4a", 0.1615, 0.0593, 0.0649], ["O", "4a", 0.1908, 0.2958, 0.2156], ["O", "4a", 0.3361, 0.1312, 0.2678], ["O", "4a", 0.3648, 0.3312, 0.5858], ["O", "4a", 0.4074, 0.5103, 0.8023], ["O", "4a", 0.4879, 0.0118, 0.5952], ["O", "4a", 0.5246, 0.4723, 0.7075]], "relaxed_in": "r²SCAN", "starting_structure": "a calculated one from the Alexandria database"}, "values": {"host_band_gap_eV": 5.3, "stable_charges": [0, -1], "further_charges_may_be_stable": true, "transition_levels": [{"charges": "0/-1", "above_valence_band_eV": 1.47, "below_conduction_band_eV": 3.83}], "formation_energy_with_fermi_level_at_valence_band_top_eV": {"0": 1.67, "-1": 3.14}, "formation_energy_with_fermi_level_in_mid_gap_eV": 0.49, "growth_for_these_energies": {"chemical_potentials_from_elements_at_0_K_eV": {"Mg": -6.97, "In": -4.63}, "in_equilibrium_with": ["solid In₂O₃ from the Materials Project", "solid Mg(NO₃)₂ from the Materials Project"]}, "unpaired_electrons": {"0": 1, "-1": 0}}, "ground_state": {"method": "r²SCAN", "program": "our DFT code", "energy_above_hull_meV_per_atom": 0, "magnetic_order": "none"}, "notes_on_the_results": {"notes": ["Aligned by the mean electrostatic potential, HSE06's valence-band top lies 0.97 eV below r²SCAN's, and its conduction-band bottom 0.54 eV above r²SCAN's, whose gap is 3.79 eV with the supercell's settings. Unless it is said below, a deep level stays put while those edges move, so its depth changes by that edge's shift.", "The formation energies and levels are from single points in our DFT code with r²SCAN, at the same k-point, on the structures that VASP relaxed: the perfect cell's and the defect's at charges of +1, 0 and −1. The elements' energies are our DFT code's too, as the chemical potentials are. The structures, the spins, the orbitals that decide which states count and the relaxation that follows a capture are VASP's. So are r²SCAN's own gap and band edges above.", "It isn't clear whether one of its orbitals shifts with a band edge from r²SCAN to HSE06, which leaves its donor level (between 4.67 and 5.30 eV below the conduction-band bottom) unsettled.", "At a charge of −1, it has 8 O at 2.09 to 2.50 Å, where In had 8 O at 2.18 to 2.39 Å. At a charge of 0, with one unpaired electron, it has 8 O at 2.09 to 2.52 Å, where In had 8 O at 2.18 to 2.39 Å. At a charge of +1, it has 8 O at 2.10 to 2.48 Å, where In had 8 O at 2.18 to 2.39 Å.", "By these energies the crystal can't form from N₂ and O₂ at 1000 K and 1 bar (−1.03 eV for N and −1.10 eV for O), so the growth that needs the least of those gases is taken, whether or not it is the best.", "The following capture's numbers are only for information, and aren't settled, since its level may in truth be shallow. At a charge of 0 the defect can capture an electron from the conduction-band bottom, which frees 3.83 eV. The atoms then move, by 2.6 amu^½ Å in mass-weighted distance, and give 0.63 eV to phonons, so the emission peaks at 3.20 eV. Of that relaxation, 0.36 eV is the correction for the cell's size, mostly for the ions' polarisation beyond it. The motion and its forces are only those within the cell. By the forces that set off that motion, the phonons' mean energy is 77 meV, and so the Huang–Rhys factor is 8.2. That makes the band 0.52 eV wide at half its height in the cold, and 0.55 eV at 300 K. The two states' parabolas cross 4.0 eV up, which is the classical barrier to capture without light. Any error in HSE06's gap passes into these energies.", "Not every starting structure settled in the search for a distortion that traps a hole at a charge of −1, so a lower state at a charge of 0 may have been missed.", "These further numbers aren't settled. At a charge of 0 the search for a trapped hole found one that is bound by 2.78 eV, but without the hole that structure relaxes in PBEsol to 0.22 eV below the counted one at −1. The distortion that traps the hole costs 1.43 eV, so that its light would peak at 1.09 eV.", "At a charge of +1, but for the move of the valence-band top to HSE06's, holes are bound hardly more deeply than in the perfect crystal, if at all, and may lie on the host. So that charge isn't counted. Whether a charge more positive than 0 is stable isn't known, since that turns on an energy that this method can't give.", "These numbers aren't settled, and are only for information. With the Fermi level at the valence-band top, the formation energy came out at 1.03 eV at a charge of +1. Counted from the valence-band top, the runs put the level (+1/0) at 0.64 eV.", "With the Fermi level less than 2.16 eV below the conduction-band bottom its energy is below zero, so it would form until it had pushed the Fermi level back.", "The depth of the level (0/−1) is nearly all the valence-band top's move to HSE06's and the size correction, so it may in truth be shallow. This Mg has no valence electron left to give once the defect's charge is −1, so at +1 the further holes are on the host's atoms. Only the nearest neighbours are listed, so longer bonds may be left out. HSE06 often makes so wide a gap too narrow, by a few tenths of an eV or, in the widest, by over 2 eV, so levels may lie further from one edge or both than is given, and one just inside the true gap may be missed. The edges' error also passes into the formation energies of charged states, and of those with a shallow or localised carrier.", "The remaining notes are on the crystal's structure and ground state.", "The crystal's relaxation moved far from the starting structure."]}, "run_times": {"this_property": ["Our DFT code, r²SCAN single point (26 atoms, 3×3×3 k-mesh): 17 s on 4 vCPUs (AMD EPYC).", "Our DFT code, HSE06 single point with band energies (26 atoms, 16 k-points, bands at 1 k-point): 93 s on 16 vCPUs (AMD EPYC).", "Our DFT code, r²SCAN single point with band energies (26 atoms, 60 k-points, bands at 4 k-points): 12 s on 16 vCPUs (AMD EPYC).", "Our DFT code, r²SCAN DFPT Γ-point phonons, permittivity and Born charges with their ground state (26 atoms, 3×3×3 k-mesh, further k-points of its own for the field's response): 82 s on 16 vCPUs (AMD EPYC).", "pydefect, finite-size charge corrections, 17 runs: 2 to 3 s each on 4 vCPUs, summing to 41 s.", "Our DFT code, r²SCAN single point, 4 runs (104 atoms, 1 k-point): from 41 s to 1.8 min (spin-polarised) on 4 vCPUs (Intel Xeon), summing to 4.0 min.", "Its runs, timed or not, include those on the perfect crystal, and any on an element, but not those behind its hull of competing phases."]}}